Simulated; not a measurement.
{"formula": "PtCu4Zn4", "space_group": "I4/mmm", "property": "plasma frequency and Fermi velocity", "method": {"name": "r²SCAN", "program": "The DFT code and BoltzTraP2 26.3.1", "known_error": "In our tests on 28 metals, its plasma frequencies missed the measured ones by 13% in the median and were mostly too high, most of all in the magnets Fe and FeSn, at 1.7 and 2.6 times the measured."}, "notes": ["BoltzTraP2 interpolated the bands from 1170 irreducible k-points. The sums over the Fermi surface are at 300 K, without spin–orbit coupling. The plasma frequency is Drude's, unscreened. All electrons are taken to have one mean free path λ, which isn't calculated. Correlations that make electrons heavier are left out."], "structure": {"cell": {"a": 7.896, "c": 3.699}, "sites": [["Pt", "2a", 0, 0, 0], ["Cu", "8i", 0.3402, 0, 0], ["Zn", "8h", 0.3306, 0.3306, 0]], "relaxed_in": "r²SCAN", "starting_structure": "a calculated one from the Alexandria database"}, "values": {"plasma_frequency_eV": 7.57, "rms_fermi_velocity_1e5_m_per_s": 9.59, "resistivity_times_mean_free_path_1e-16_ohm_m2": 8.58, "lowest_plasma_frequency_eV": 7.42, "highest_plasma_frequency_eV": 7.86, "resistivity_times_mean_free_path_along_best_axis_1e-16_ohm_m2": 8.35, "resistivity_times_mean_free_path_along_worst_axis_1e-16_ohm_m2": 8.7}, "ground_state": {"method": "r²SCAN", "program": "dft", "energy_above_hull_meV_per_atom": 39, "magnetic_order": "none"}, "notes_on_the_results": {"notes": ["The plasma frequency is 7.42 eV in the ab plane and 7.86 along c, with a root mean square of 7.57. On their own k-mesh, these sums have 0.31 states per eV and atom at the Fermi level.", "The resistivity times λ is 8.70 × 10⁻¹⁶ Ω m² in the ab plane and 8.35 along c, with a harmonic mean of 8.58."]}, "run_times": {"this_property": ["r²SCAN single point with band energies (9 atoms, 375 k-points, bands at 78 k-points): 16 s on 4 vCPUs (AMD EPYC).", "r²SCAN single point with band energies, 6 runs (9 atoms, 375 k-points): from 10 s (bands at 210 k-points) to 20 s (bands at 430 k-points) on 16 vCPUs (AMD EPYC), summing to 89 s.", "BoltzTraP2, band interpolation and Boltzmann transport, 4 runs (9 atoms, 5 bands): from 11 s (430 irreducible k-points) to 15 s (1,170 irreducible k-points) on 4 vCPUs (Intel Xeon), summing to 50 s.", "Together these used 28 vCPU-minutes."]}}